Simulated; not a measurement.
{"formula": "Ca3Ge2As4", "space_group": "P2_1/c", "property": "point defect", "of": {"defect": "C on As's site", "site": ["As", "4e", 0.03, 0.6862, 0.2238]}, "method": {"name": "r²SCAN supercell at one k-point, searched from several starting structures in PBEsol, corrected for its size, and set against HSE06's band edges", "program": "VASP 6.6.1, with our DFT code for the band edges and the permittivity, and pydefect 0.10.1 for the correction", "known_error": "Twenty-four acceptors' levels were 0.26 eV from measured ones on average, and mostly too deep; formation energies were 0.5 eV off for Schottky and Frenkel pairs, nearly all in halides, and a like calculation of neutral oxygen vacancies was 0.8 eV off."}, "notes": ["Only the nearest neighbours are listed, so longer bonds may be left out."], "caution": "Some of these results are doubtful; see the notes after them.", "structure": {"cell": {"a": 7.311, "b": 17.932, "c": 7.271, "beta": 111.66}, "sites": [["Ca", "4e", 0.2176, 0.1833, 0.0127], ["Ca", "4e", 0.2556, 0.0583, 0.5115], ["Ca", "4e", 0.2627, 0.5616, 0.5022], ["Ge", "4e", 0.2096, 0.6271, 0.0311], ["Ge", "4e", 0.3185, 0.7409, 0.9205], ["As", "4e", 0.0027, 0.5595, 0.7453], ["As", "4e", 0.03, 0.6862, 0.2238], ["As", "4e", 0.4857, 0.1954, 0.7684], ["As", "4e", 0.4946, 0.0659, 0.2526]], "relaxed_in": "r²SCAN", "starting_structure": "a measured one from the Crystallography Open Database"}, "values": {"host_band_gap_eV": 1.22, "stable_charges": [0, -1], "transition_levels": [{"charges": "0/-1", "above_valence_band_eV": 0.03, "below_conduction_band_eV": 1.19, "kind": "shallow acceptor"}], "formation_energy_with_fermi_level_at_valence_band_top_eV": {"0": 2.94, "-1": 2.96}, "formation_energy_with_fermi_level_in_mid_gap_eV": 2.35, "growth_for_these_energies": {"favours_the_defect": "most", "chemical_potentials_from_elements_at_0_K_eV": {"C": 0.0, "As": -0.64}, "in_equilibrium_with": ["elemental C", "elemental Ge", "solid Ca₄GeAs₄ (structure by analogy)"]}}, "ground_state": {"method": "r²SCAN", "program": "our DFT code", "energy_above_hull_meV_per_atom": 0, "magnetic_order": "none"}, "notes_on_the_results": {"notes": ["Charges from +1 to −1 were calculated, in a supercell of 108 atoms whose images lie 12.1 Å apart. There, at one mean-value k-point, away from Γ, VASP relaxed twelve defect structures with PBEsol, and then, with r²SCAN, the best at each charge that the defect held. A relaxation stops, often at its first step in the second functional, once it is predicted to gain under 4 meV more in the first or 8 meV in the second, and that gain is counted. One that runs out of steps may have up to 50 meV left. The size correction (after Kumagai and Oba) uses a static permittivity of 16.3 to 17.7 by axis. Of three sites it is on the one that is lowest at a charge of −1, by 0.07 and 0.65 eV in PBEsol. Its other charges were started only there, and on another site its levels may differ. Of the four sites that As has, only three were calculated.", "Aligned by the mean electrostatic potential, HSE06's valence-band top lies 0.16 eV below r²SCAN's, and its conduction-band bottom 0.14 eV above r²SCAN's, whose gap is 0.92 eV with the supercell's settings. Unless it is said below, a deep level stays put while those edges move, so its depth changes by that edge's shift.", "The level (0/−1) is shallow: no deeper state of its hole was found by a search that began in PBEsol, and a hydrogen-like model with a calculated band mass of 0.57 free-electron masses binds it by roughly 0.027 eV.", "At a charge of −1, it has 2 Ge at 2.00 Å, where As had 2 Ge at 2.44 to 2.48 Å.", "These numbers aren't settled, and are only for information. With the Fermi level at the valence-band top, the formation energy came out at 5.78 eV at a charge of +1.", "The remaining notes are on the crystal's structure and ground state.", "At its size, the gap in r²SCAN is typically 20 to 40% too narrow, by our tests, and can be under half the real one."]}, "run_times": {"this_property": ["Our DFT code, r²SCAN single point (36 atoms, 12 k-points): 30 s on 4 vCPUs (AMD EPYC).", "Our DFT code, HSE06 single point with band energies (36 atoms, 10 k-points, bands at 2 k-points): 5.3 min on 32 vCPUs (Intel Xeon).", "Our DFT code, r²SCAN single point with band energies (36 atoms, 24 k-points, bands at 4 k-points): 18 s on 16 vCPUs (AMD EPYC).", "Our DFT code, r²SCAN DFPT Γ-point phonons, permittivity and Born charges with their ground state (36 atoms, 24 k-points, 50-point k-mesh for the density and further k-points of its own for the field's response): 17 min on 16 vCPUs (Intel Xeon).", "pydefect, finite-size charge corrections, 13 runs: 3 to 4 s each on 4 vCPUs, summing to 40 s.", "Its runs, timed or not, include those on the perfect crystal, and any on an element, but not those behind its hull of competing phases."]}}